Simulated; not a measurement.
{"formula": "Sr2VO4", "space_group": "Pna2_1", "property": "surface energy and band edges", "of": {"face": "(0 0 1)", "terminations": ["SrO, with O at 0.71 Å beneath it as cut", "Sr, with O at 0.09 Å beneath it as cut"]}, "method": {"name": "r²SCAN+U (U = 1 eV on V) on a slab, with HSE06 for the band edges that are marked so", "program": "dft"}, "notes": ["The cut breaks 19.6 Sr–O (2.46 to 2.60 Å) bonds per nm², for the two new faces together.", "The slab's two sides differ, so its energy and stress are their means, and any pair of numbers is in the order of the terminations.", "The slab is bare and stoichiometric. A learned potential (PET-OMat) chose its cut and starting positions, from which r²SCAN+U relaxed it, with its middle held.", "The remaining notes are on the crystal's structure and ground state.", "r²SCAN+U can choose the wrong magnetic order, or give one to a crystal that really has none.", "A U can give moments to a compound with one d electron that really has none, as it does the metal SrVO₃, and VO₂, whose ions really pair."], "caution": "Some of these results are doubtful; see the notes after them.", "structure": {"cell": {"a": 14.03, "b": 5.805, "c": 10.136}, "sites": [["Sr", "4a", 0.0493, 0.2311, 0], ["Sr", "4a", 0.1205, 0.1903, 0.3569], ["Sr", "4a", 0.1301, 0.7292, 0.778], ["Sr", "4a", 0.2049, 0.6919, 0.1333], ["V", "4a", 0.0283, 0.2754, 0.6471], ["V", "4a", 0.2227, 0.6974, 0.4886], ["O", "4a", 0.0273, 0.4695, 0.2174], ["O", "4a", 0.012, 0.0647, 0.7693], ["O", "4a", 0.046, 0.7837, 0.0047], ["O", "4a", 0.1384, 0.3854, 0.5845], ["O", "4a", 0.1222, 0.8641, 0.5362], ["O", "4a", 0.2089, 0.4501, 0.9251], ["O", "4a", 0.1992, 1.14, 0.1315], ["O", "4a", 0.2426, 0.5074, 0.3535]], "relaxed_in": "r²SCAN+U (U = 1 eV on V)", "starting_structure": "a calculated one from the Materials Project", "slab": {"atoms": 168, "thickness_A": 30.4, "surface_cell": {"a": 5.8, "b": 14.03, "gamma": 90.0}}}, "values": {"mean_surface_energy_J_per_m2": null, "ionisation_energy_eV": null, "electron_affinity_eV": null}, "ground_state": {"method": "r²SCAN+U", "program": "dft", "energy_above_hull_meV_per_atom": 8, "magnetic_order": "antiferromagnetic"}, "notes_on_the_results": {"notes": ["Those differ slightly, which adds to the error of any difference between the runs, and can by itself fail a check.", "The slab, or the cell that it's set against, may not have kept the crystal's state of spins and orbitals, since the slab has under a quarter of that cell's gap. So its figures are unreliable, and none is given as a value.", "In the slab's middle, the orbitals that have a U started from the crystal's own filling. Near its faces they went on from a thinner slab's, which had started from that too. The free atoms were slightly shaken. Some or all of the outer V ions ended in another filling than the crystal's. The outer ions' other fillings weren't searched, and one may lie lower.", "The remaining notes are on the crystal's structure and ground state.", "The crystal's relaxation moved far from the starting structure.", "Another structure of this formula, a measured one (COD 1008477) in space group I4/mmm, lies 8 meV per atom below the crystal."], "on_the_method": {"known_error": "None applies, since it gives no value."}}, "run_times": {"this_property": ["The learned potential PET-OMat, first guess at the structure, which DFT may not use (56 atoms): 15 s on 4 vCPUs (AMD EPYC).", "The learned potential PET-OMat, screening and relaxations of candidate slabs, 7 runs: from 8 s (at most 96 atoms) to 18 min (at most 200 atoms, 11 faces) on 16 vCPUs, summing to 26 min.", "r²SCAN+U single point, 4 runs (168 atoms, spin-polarised, cell with vacuum): from 35 min (4 k-points) to 2.1 h (8 k-points) on 32 vCPUs, summing to 4.8 h.", "r²SCAN+U single point, 21 runs (spin-polarised): from 41 s (56 atoms, 16 k-points) to 15 min (168 atoms, 8 k-points, cell with vacuum) on 16 vCPUs (AMD EPYC), summing to 99 min.", "r²SCAN+U single point, 9 runs (spin-polarised, cell with vacuum): from 12 min (112 atoms, 40 k-points) to 1.8 h (168 atoms, 40 k-points) on 32 vCPUs, summing to 6.8 h.", "r²SCAN+U relaxation in a fixed cell (56 atoms, 6 k-points, spin-polarised, cell with vacuum, 33 steps): 91 min on 16 vCPUs (AMD EPYC).", "r²SCAN+U relaxation in a fixed cell, 11 runs (spin-polarised): from 2.3 min (56 atoms, 24 k-points, 6 steps) to 61 min (168 atoms, 8 k-points, cell with vacuum, 21 steps) on 16 vCPUs (AMD EPYC), summing to 2.6 h.", "r²SCAN+U relaxation in a fixed cell, 4 runs (spin-polarised): from 16 min (56 atoms, 320 k-points, 7 steps) to 68 min (168 atoms, 21 k-points, cell with vacuum, 7 steps) on 32 vCPUs, summing to 2.5 h.", "r²SCAN+U single point with band energies, 3 runs (spin-polarised): from 25 s (56 atoms, 8 k-points, bands at 1 k-point) to 22 min (168 atoms, 10 k-points, bands at 22 k-points, cell with vacuum) on 16 vCPUs (AMD EPYC), summing to 34 min.", "r²SCAN+U single point with band energies (168 atoms, 40 k-points, bands at 22 k-points, spin-polarised, cell with vacuum): 33 min on 32 vCPUs (AMD EPYC).", "HSE06 single point with band energies (56 atoms, 8 k-points, bands at 2 k-points, spin-polarised): 2.4 min on 32 vCPUs (AMD EPYC).", "HSE06 single point (56 atoms, 6 k-points, spin-polarised, cell with vacuum): 1.8 h on 16 vCPUs (AMD EPYC).", "HSE06 single point, 2 runs (112 atoms, spin-polarised, cell with vacuum): 5.7 h (6 k-points) and 10 h (8 k-points) on 32 vCPUs (Intel Xeon).", "r²SCAN+U single point, with its SCF unconverged, 2 runs (168 atoms, 8 k-points, spin-polarised, cell with vacuum): 52 to 62 min each on 32 vCPUs (AMD EPYC).", "r²SCAN+U single point, out of memory, 3 runs (168 atoms, spin-polarised, cell with vacuum): from 24 s (8 k-points) to 44 s (40 k-points) on 32 vCPUs, summing to 1.7 min.", "HSE06 single point, with its SCF unconverged (112 atoms, 8 k-points, spin-polarised, cell with vacuum): 42 min on 32 vCPUs (Intel Xeon).", "Together these used 1205 vCPU-hours.", "These runs were for 7 cuts of its faces together."]}}